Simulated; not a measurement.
{"formula": "Mg2NbN3", "space_group": "C2/c", "property": "self-trapping of a carrier as a small polaron", "of": {"carrier": "hole"}, "method": {"name": "r²SCAN supercell at one k-point, searched from several distortions in PBEsol, with the carrier's self-interaction avoided by taking its energy from an orbital of the distorted, neutral cell and its forces from a run with a twentieth of it", "program": "VASP 6.6.1, with our DFT code for the permittivities", "known_error": "In 34 cases in oxides and halides, of which only three were free holes, it agreed with measurement on whether a carrier traps itself."}, "notes": ["A starting distortion around a single atom was calculated for N, and for no other element.", "The remaining notes are on the crystal's structure and ground state.", "The gap in r²SCAN is typically 20 to 30% too narrow, by our tests."], "values": {"trapping_energy_eV": 0.0}, "structure": {"cell": {"a": 9.485, "b": 6.153, "c": 5.7, "beta": 117.83}, "sites": [["Mg", "8f", 0.1649, 0.0806, 0.0772], ["Nb", "4e", 0, 0.4106, 0.25], ["N", "4e", 0, 0.0995, 0.25], ["N", "8f", 0.1563, 0.4303, 0.0736]], "relaxed_in": "r²SCAN", "starting_structure": "a calculated one from the Materials Project"}, "ground_state": {"method": "r²SCAN", "program": "our DFT code", "energy_above_hull_meV_per_atom": 0, "magnetic_order": "none"}, "notes_on_the_results": {"notes": ["The supercell has 72 atoms, and its images lie 9.5 Å apart. In that cell, at one mean-value k-point, away from Γ, VASP relaxed two starting distortions with PBEsol, in which none bound the hole, and then the likeliest of them with r²SCAN. In r²SCAN, at that k-point, the undistorted cell's highest filled orbital is 86% on N and 9% on Nb, counting only what lies within spheres about the atoms.", "No self-trapped hole was found. From the likeliest starting structure it spread too far to count as localised in both functionals, even when the forces that it exerts on the atoms were artificially increased. So the trapping energy is given as 0. A large polaron, wider than the cell, isn't ruled out."]}, "run_times": {"this_property": ["Our DFT code, r²SCAN single point (12 atoms, 60 k-points): 6 s on 4 vCPUs (Intel Xeon 6975P-C).", "Our DFT code, r²SCAN DFPT Γ-point phonons, permittivity and Born charges with their ground state (12 atoms, 105 k-points, further k-points of its own for the field's response): 44 s on 16 vCPUs (Intel Xeon).", "pydefect, finite-size charge corrections, 3 runs: 5 to 7 s each on 4 vCPUs (AMD EPYC), summing to 19 s."]}}